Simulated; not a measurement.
{"material": "Hf(0001) on Nb₂C(01−11) (anti-CdI₂ structure)", "family": "metal films on ceramics with which they would react", "design": {"metal": "Hf(0001)", "substrate": "Nb2C(01-11)"}, "interface": "Hf(0001) on Nb₂C(01−11) (anti-CdI₂ structure)", "metal_structure": "hcp", "model": "A clean film on a clean face, at 0 K. It is strained to a common cell with at least six of its atoms to a layer, and never to a smaller one or a multiple of that, even where the two lattices match, so it usually meets the face at many different sites. The work of adhesion is the work to part them, or twice the metal's surface energy if that is less. The contact angle follows from it by the Young–Dupré equation.", "method": "r²SCAN+rVV10 with PAW at 450 eV, in the DFT code. The learned potential PET-MAD searched for the face's reconstruction and the film's placing, and DFT relaxed the lowest that it found, with the ceramic's lower half held and the film's outer layers rigid. There is no dipole correction. Each material's crystal and surface energy, and an insulator's band edges, were calculated once beforehand, and aren't among this design's timed runs.", "check_against_measurements": {"summary": "This method failed its check. On 45 pairs that would react, changes in the work of adhesion were 1.3 J/m² from those of liquid drops, mostly read at second hand, where 0.45 was allowed and predicting none gives 0.94. Under half of the large changes had the right sign. The drops' works were divided by 0.78, for temperature. A real drop lies on the products of its reaction, while this film lies on the unreacted crystal. The angle was not scored, and the height and any barrier are unchecked.", "properties": {}}, "caution": "Some of these results are doubtful; see the notes after them.", "work_of_adhesion_J_per_m2": 4.05, "work_to_part_J_per_m2": 4.05, "work_to_part_before_sides_relax_J_per_m2": 5.03, "work_to_part_by_PET_MAD_J_per_m2": 3.74, "given_back_as_sides_relax_J_per_m2": {"film": 0.88, "ceramic": 0.1}, "contact_angle_degrees": 29, "metal_surface_energy_J_per_m2": 2.17, "ceramic_surface_energy_mean_of_both_faces_J_per_m2": 2.74, "first_layer_above_highest_ceramic_atom_angstrom": 2.28, "first_layer_to_nearest_ceramic_atom": {"Hf–Nb": {"least_angstrom": 3.02, "mean_angstrom": 3.09, "film_atoms": 12, "film_atoms_near_the_least": 12, "near_means_within_angstrom": 0.35}, "Hf–C": {"least_angstrom": 2.28, "mean_angstrom": 3.03, "film_atoms": 12, "film_atoms_near_the_least": 6, "near_means_within_angstrom": 0.35}}, "in_the_top_angstrom_of_a_cell_of_the_bare_face": "1 C and 2 Nb", "area_angstrom2": 106.2, "film_principal_strains": [0.0452, -0.0366], "angle_as_laid_between_film_shortest_in_plane_bond_and_face_shortest_repeat_degrees": 27.4, "k_mesh": [3, 3, 1], "crystals": ["Nb₂C is indexed in P-3m1, with a = 3.127 Å, c = 4.972 Å, as DFT relaxed it. It started from the Materials Project's entry mp-2318, which PET-MAD relaxed first."], "structure_relaxed_by_PET_MAD": {"cell_angstrom": [[-7.817, 5.661, 0.0], [-3.127, -11.323, 0.0], [0.0, 0.0, 28.363]], "elements": ["Nb", "Nb", "Nb", "Nb", "Nb", "Nb", "C", "C", "C", "C", "C", "C", "Nb", "Nb", "Nb", "Nb", "Nb", "Nb", "Nb", "Nb", "Nb", "Nb", "Nb", "Nb", "C", "C", "C", "C", "C", "C", "Nb", "Nb", "Nb", "Nb", "Nb", "Nb", "Nb", "Nb", "Nb", "Nb", "Nb", "Nb", "C", "C", "C", "C", "C", "C", "Nb", "Nb", "Nb", "Nb", "Nb", "Nb", "Nb", "Nb", "Nb", "Nb", "Nb", "Nb", "C", "C", "C", "C", "C", "C", "Nb", "Nb", "Nb", "Nb", "Nb", "Nb", "Hf", "Hf", "Hf", "Hf", "Hf", "Hf", "Hf", "Hf", "Hf", "Hf", "Hf", "Hf", "Hf", "Hf", "Hf", "Hf", "Hf", "Hf", "Hf", "Hf", "Hf", "Hf", "Hf", "Hf", "Hf", "Hf", "Hf", "Hf", "Hf", "Hf", "Hf", "Hf", "Hf", "Hf", "Hf", "Hf", "Hf", "Hf", "Hf", "Hf", "Hf", "Hf", "Hf", "Hf", "Hf", "Hf", "Hf", "Hf"], "positions_angstrom": [[-6.254, -4.595, 5.521], [-3.127, -4.595, 5.521], [-4.691, 1.067, 5.521], [-7.818, 1.067, 5.521], [-1.564, 1.067, 5.521], [-9.381, -4.595, 5.521], [-7.818, -3.123, 5.5], [-4.691, -3.123, 5.5], [-6.254, 2.538, 5.5], [-1.564, -3.123, 5.5], [-6.254, -8.785, 5.5], [-3.127, -8.785, 5.5], [-6.254, -1.643, 5.826], [-3.127, -1.643, 5.826], [-7.817, -7.304, 5.826], [-7.817, 4.019, 5.826], [-4.69, -7.304, 5.826], [-9.38, -1.643, 5.826], [-7.817, -3.311, 7.8], [-4.69, -3.311, 7.8], [-6.254, 2.35, 7.8], [-1.563, -3.311, 7.8], [-6.254, -8.972, 7.8], [-3.126, -8.972, 7.8], [-6.254, -1.775, 7.972], [-3.127, -1.775, 7.972], [-7.817, -7.437, 7.972], [-7.817, 3.886, 7.972], [-4.69, -7.437, 7.972], [-9.381, -1.775, 7.972], [-7.817, -0.248, 8.168], [-4.69, -0.248, 8.168], [-9.381, -5.909, 8.168], [-1.564, -0.248, 8.168], [-6.254, -5.909, 8.168], [-3.127, -5.909, 8.168], [-6.253, -2.015, 10.159], [-3.12, -2.01, 10.162], [-7.819, -7.671, 10.163], [-7.819, 3.653, 10.162], [-4.688, -7.669, 10.162], [-9.388, -2.011, 10.165], [-7.82, -0.493, 10.362], [-4.688, -0.49, 10.358], [-9.382, -6.146, 10.366], [-1.562, -0.482, 10.372], [-6.253, -6.147, 10.364], [-3.131, -6.145, 10.372], [-7.815, -4.638, 10.525], [-4.693, -4.627, 10.531], [-6.254, 1.022, 10.516], [-1.567, -4.637, 10.518], [-3.13, 1.027, 10.519], [-3.125, -10.285, 10.529], [-7.831, -0.714, 12.547], [-4.689, -0.693, 12.533], [-9.413, -6.35, 12.551], [-1.546, -0.678, 12.563], [-6.228, -6.356, 12.547], [-3.139, -6.333, 12.572], [-7.812, -4.865, 12.708], [-4.684, -4.828, 12.749], [-6.251, 0.803, 12.704], [-1.569, -4.845, 12.719], [-3.132, 0.818, 12.716], [-3.125, -10.488, 12.741], [-6.255, -3.332, 12.894], [-3.118, -3.325, 12.877], [-4.693, 2.339, 12.877], [-7.813, 2.318, 12.836], [-4.693, -8.993, 12.864], [-9.358, -3.33, 12.894], [-4.719, -5.007, 15.09], [-7.781, -2.302, 15.283], [-7.786, -5.292, 14.94], [-6.312, -10.821, 14.991], [-7.744, -13.316, 15.334], [-10.932, -1.832, 15.336], [-10.915, -4.851, 15.05], [-9.48, -7.736, 15.278], [-9.421, -10.796, 14.962], [-14.009, -2.196, 15.272], [-12.399, -7.646, 15.267], [-12.42, -10.723, 15.004], [-5.529, -3.315, 17.816], [-8.034, -1.196, 17.873], [-8.149, -4.77, 17.876], [-8.072, -8.087, 17.845], [-8.294, -11.299, 17.746], [-10.654, 0.55, 17.731], [-10.623, -2.871, 17.992], [-10.82, -6.263, 17.75], [-10.949, -9.377, 17.64], [-5.431, -6.593, 17.815], [-5.452, -9.876, 17.773], [-13.659, -7.546, 17.898], [-4.622, -4.94, 20.35], [-7.228, -3.053, 20.35], [-7.358, -6.355, 20.35], [-7.488, -9.658, 20.35], [-7.619, -12.96, 20.35], [-9.834, -1.166, 20.35], [-9.964, -4.468, 20.35], [-10.094, -7.771, 20.35], [-10.225, -11.073, 20.35], [-12.57, -2.581, 20.35], [-12.7, -5.884, 20.35], [-12.83, -9.186, 20.35], [-5.447, -3.21, 22.863], [-8.053, -1.323, 22.863], [-8.183, -4.626, 22.863], [-8.314, -7.928, 22.863], [-8.444, -11.23, 22.863], [-10.659, 0.564, 22.863], [-10.789, -2.738, 22.863], [-10.92, -6.041, 22.863], [-11.05, -9.343, 22.863], [-5.578, -6.513, 22.863], [-5.708, -9.815, 22.863], [-13.656, -7.456, 22.863]]}, "structure_relaxed_by_DFT": {"cell_angstrom": [[-7.817, 5.661, 0.0], [-3.127, -11.323, 0.0], [0.0, 0.0, 28.363]], "elements": ["Nb", "Nb", "Nb", "Nb", "Nb", "Nb", "C", "C", "C", "C", "C", "C", "Nb", "Nb", "Nb", "Nb", "Nb", "Nb", "Nb", "Nb", "Nb", "Nb", "Nb", "Nb", "C", "C", "C", "C", "C", "C", "Nb", "Nb", "Nb", "Nb", "Nb", "Nb", "Nb", "Nb", "Nb", "Nb", "Nb", "Nb", "C", "C", "C", "C", "C", "C", "Nb", "Nb", "Nb", "Nb", "Nb", "Nb", "Nb", "Nb", "Nb", "Nb", "Nb", "Nb", "C", "C", "C", "C", "C", "C", "Nb", "Nb", "Nb", "Nb", "Nb", "Nb", "Hf", "Hf", "Hf", "Hf", "Hf", "Hf", "Hf", "Hf", "Hf", "Hf", "Hf", "Hf", "Hf", "Hf", "Hf", "Hf", "Hf", "Hf", "Hf", "Hf", "Hf", "Hf", "Hf", "Hf", "Hf", "Hf", "Hf", "Hf", "Hf", "Hf", "Hf", "Hf", "Hf", "Hf", "Hf", "Hf", "Hf", "Hf", "Hf", "Hf", "Hf", "Hf", "Hf", "Hf", "Hf", "Hf", "Hf", "Hf"], "positions_angstrom": [[-6.254, -4.595, 5.521], [-3.127, -4.595, 5.521], [-4.691, 1.067, 5.521], [-7.818, 1.067, 5.521], [-1.564, 1.067, 5.521], [-9.381, -4.595, 5.521], [-7.818, -3.123, 5.5], [-4.691, -3.123, 5.5], [-6.254, 2.538, 5.5], [-1.564, -3.123, 5.5], [-6.254, -8.785, 5.5], [-3.127, -8.785, 5.5], [-6.254, -1.643, 5.826], [-3.127, -1.643, 5.826], [-7.817, -7.304, 5.826], [-7.817, 4.019, 5.826], [-4.69, -7.304, 5.826], [-9.38, -1.643, 5.826], [-7.817, -3.311, 7.8], [-4.69, -3.311, 7.8], [-6.254, 2.35, 7.8], [-1.563, -3.311, 7.8], [-6.254, -8.972, 7.8], [-3.126, -8.972, 7.8], [-6.254, -1.775, 7.972], [-3.127, -1.775, 7.972], [-7.817, -7.437, 7.972], [-7.817, 3.886, 7.972], [-4.69, -7.437, 7.972], [-9.381, -1.775, 7.972], [-7.817, -0.248, 8.168], [-4.69, -0.248, 8.168], [-9.381, -5.909, 8.168], [-1.564, -0.248, 8.168], [-6.254, -5.909, 8.168], [-3.127, -5.909, 8.168], [-6.255, -1.992, 10.158], [-3.121, -1.989, 10.159], [-7.817, -7.651, 10.162], [-7.817, 3.675, 10.165], [-4.687, -7.648, 10.155], [-9.386, -1.988, 10.157], [-7.817, -0.464, 10.345], [-4.686, -0.464, 10.342], [-9.378, -6.121, 10.35], [-1.56, -0.459, 10.351], [-6.25, -6.119, 10.344], [-3.127, -6.118, 10.348], [-7.814, -4.602, 10.528], [-4.687, -4.591, 10.524], [-6.25, 1.058, 10.521], [-1.56, -4.601, 10.523], [-3.124, 1.058, 10.519], [-3.122, -10.253, 10.536], [-7.82, -0.622, 12.538], [-4.686, -0.605, 12.522], [-9.398, -6.259, 12.55], [-1.544, -0.589, 12.558], [-6.231, -6.262, 12.531], [-3.133, -6.25, 12.543], [-7.808, -4.774, 12.7], [-4.679, -4.742, 12.731], [-6.248, 0.883, 12.702], [-1.566, -4.756, 12.712], [-3.128, 0.902, 12.699], [-3.125, -10.389, 12.737], [-6.249, -3.236, 12.855], [-3.117, -3.219, 12.839], [-4.696, 2.43, 12.848], [-7.805, 2.404, 12.82], [-4.706, -8.889, 12.821], [-9.357, -3.231, 12.844], [-4.702, -4.966, 15.052], [-7.803, -2.212, 15.238], [-7.785, -5.22, 14.947], [-6.288, -10.774, 14.971], [-7.741, -13.284, 15.323], [-10.965, -1.784, 15.318], [-10.909, -4.811, 15.038], [-9.501, -7.66, 15.28], [-9.402, -10.72, 14.961], [-14.017, -2.142, 15.249], [-12.395, -7.606, 15.275], [-12.455, -10.679, 14.98], [-5.545, -3.309, 17.776], [-8.026, -1.217, 17.869], [-8.158, -4.777, 17.884], [-8.058, -8.122, 17.806], [-8.306, -11.3, 17.764], [-10.633, 0.542, 17.763], [-10.622, -2.876, 17.944], [-10.834, -6.246, 17.718], [-10.955, -9.368, 17.705], [-5.421, -6.585, 17.798], [-5.474, -9.904, 17.812], [-13.648, -7.602, 17.877], [-4.63, -4.957, 20.31], [-7.236, -3.07, 20.31], [-7.366, -6.372, 20.31], [-7.497, -9.675, 20.31], [-7.627, -12.977, 20.31], [-9.842, -1.183, 20.31], [-9.972, -4.485, 20.31], [-10.102, -7.788, 20.31], [-10.233, -11.09, 20.31], [-12.578, -2.598, 20.31], [-12.708, -5.901, 20.31], [-12.838, -9.203, 20.31], [-5.456, -3.227, 22.823], [-8.061, -1.34, 22.823], [-8.192, -4.643, 22.823], [-8.322, -7.945, 22.823], [-8.452, -11.247, 22.823], [-10.667, 0.547, 22.823], [-10.797, -2.755, 22.823], [-10.928, -6.058, 22.823], [-11.058, -9.36, 22.823], [-5.586, -6.53, 22.823], [-5.716, -9.832, 22.823], [-13.664, -7.473, 22.823]]}, "notes_on_the_results": {"warnings": ["The first layer's atoms have moved sideways against one another by 1.2 Å in rms, so that layer has turned or rearranged under the rest of the film, and the results are for that structure. In PET-MAD this placing takes 3.74 J/m² to part, against a median of 3.67 for all 16.", "Relaxed from where they part, the two sides would give 4.69 J/m². The work to part is less, since a side lies lower when it's relaxed as it was first made.", "By PET-MAD's energies of known phases, these two would react, by 0.10 eV an atom. This is their contact before any new phase has grown."]}, "run_times": ["search of a film's placings with PET-MAD (120 atoms): 141 s on 16 vCPUs (AMD EPYC).", "r²SCAN+rVV10 relaxation of a slab, 5 runs (48 to 120 atoms): 56 to 1,673 s each on 16 vCPUs (Intel Xeon)."]}